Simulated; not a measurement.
{"formula": "Ba2MnTeSe2", "space_group": "Pnma", "property": "lattice thermal conductivity", "of": {"temperature_K": 600}, "method": {"name": "the phonons' Boltzmann equation with three-phonon, four-phonon and isotope scattering but none by spins, and wave-like tunnelling between branches, on forces from r²SCAN+rVV10", "program": "The DFT code, phono3py 4.13 and FourPhonon 1.3, with our own scripts for the force constants", "known_error": "In our tests near 300 K, some in PBEsol, crystals that were too anharmonic for this method or had imaginary modes came out at 0.3 to 4 times the measured value."}, "notes": ["Te and Se are ordered here on sites with like surroundings, over which a real sample may mix them at random. The conductivity is the ordered model's. Scattering by disorder is left out, so the disordered alloy's may be several times lower, above all where it mixes unlike masses.", "An element's sites are numbered in the order in which the structure lists them.", "Wavevectors q are in the reciprocal axes of the conventional cell.", "The values leave out spin–orbit coupling.", "The remaining notes are on the crystal's structure and ground state.", "Without a U, the gap in r²SCAN+rVV10 of a compound with moments on an open d shell can be several times too narrow.", "r²SCAN+rVV10 can choose the wrong magnetic order, or give one to a crystal that really has none."], "caution": "Some of these results are doubtful; see the notes after them.", "values": {"conductivity_W_per_m_K": null}, "structure": {"cell": {"a": 9.248, "b": 4.597, "c": 18.074}, "sites": [["Ba", "4c", 0.0826, 0.25, 0.2122], ["Ba", "4c", 0.2274, 0.25, 0.9573], ["Mn", "4c", 0.1354, 0.25, 0.6371], ["Te", "4c", 0.0034, 0.25, 0.4016], ["Se", "4c", 0.1823, 0.25, 0.7734], ["Se", "4c", 0.3768, 0.25, 0.5733]], "relaxed_in": "r²SCAN+rVV10", "starting_structure": "a calculated one from the Materials Project"}, "ground_state": {"method": "r²SCAN+rVV10", "program": "dft", "energy_above_hull_meV_per_atom": 0, "magnetic_order": "antiferromagnetic"}, "notes_on_the_results": {"notes": ["The conductivity isn't settled, since in displacements as large as thermal motion's at 600 K the cubic forces are 30.6% of the harmonic ones, and we trust force constants of the lattice at rest only up to 30%. Its phonons' widths are on average 3.3% of their frequencies. The fitted force constants give no imaginary phonon.", "The solution itself came to 0.90 W/(m K), as a mean over directions. That and the figures below may be far off, and count as no values. In our tests, crystals that were too anharmonic mostly came out at 0.4 to 0.9 times their measured conductivities, but CuI at 4 times. The force constants were fitted to the forces in 30 randomly displaced supercells, with Born charges found by perturbation theory with PBEsol+U, on the crystal as relaxed in that, with a U of 3.9 eV on Mn.", "By direction, the solution came to 0.85 W/(m K) along a, 1.08 along b and 0.75 along c.", "The forces are those of the antiferromagnetic state that was calculated, at 0 K. Its spins then have less symmetry than the crystal, so the fit averages the force constants over their domains, and misses the harmonic forces by 0.3%. Heat that the spins carry is left out, and so is their scattering of phonons. That scattering would lower the lattice's part, above all where the spins are disordered. In our test at 300 K, MnF₂, MnO and MnTe, and NiO and Fe₂O₃ with a U, came out at 0.7 to 1.4 times their measured conductivities, but Cr₂O₃ at 3.4 times.", "The heat capacity is 1.28 MJ/(m³ K). In displacements as large as classical thermal motion's, the cubic forces are 31% of the harmonic ones. The strongest bonds set that figure, which says little of a loosely held atom. Over all the modes, most of which carry little heat, the phonons' widths are on average 3.3% of their frequencies, and would be 1.9% without four-phonon scattering. Four-phonon collisions make 12% of the scattering of those that carry the heat.", "Half of the heat is carried by phonons below 34 cm⁻¹, and nine tenths below 77, in a spectrum that reaches 239 and whose widest gap runs from 155 to 189. Half is carried by free paths of over 12 nm, in modes that hold 1.3% of the heat capacity. Half is carried by phonons that are faster than 1.7 km/s, and half by those that live longer than 7.0 ps. These medians follow whichever modes still carry the heat, so more scattering can raise them.", "By frequency, 23% of the heat is carried below 20 cm⁻¹, and from there, in steps of 10 cm⁻¹, the shares are 19, 15, 13, 10, 6, 4, 3 and 2%, with 4% above 100. By branch, counted from the lowest at each wavevector, the first 6 carry 20, 16, 16, 5, 11 and 3%, and the other 66 together 28%.", "These are the 8 modes with the largest shares of the heat on this mesh of 273 wavevectors, each with its number of equivalent wavevectors, its frequency, speed and lifetime, and their joint share: branch 3 at q = (0, 1/13, 0), ×2, 19 cm⁻¹, 3.4 km/s, 25 ps, 2.9%; branch 3 at q = (1/7, 0, 0), ×2, 17 cm⁻¹, 3.3 km/s, 29 ps, 2.8%; branch 1 at q = (1/7, 1/13, 0), ×4, 13 cm⁻¹, 1.7 km/s, 54 ps, 2.5%; branch 5 at q = (1/7, 1/13, 1/3), ×8, 34 cm⁻¹, 3.2 km/s, 7.2 ps, 2.3%; branch 5 at q = (1/7, 0, 1/3), ×4, 28 cm⁻¹, 3.2 km/s, 12 ps, 2.1%; branch 1 at q = (1/7, 1/13, 1/3), ×8, 18 cm⁻¹, 1.9 km/s, 18 ps, 1.9%; branch 3 at q = (1/7, 1/13, 0), ×4, 28 cm⁻¹, 3.5 km/s, 9.5 ps, 1.9%; branch 2 at q = (0, 0, 1/3), ×2, 13 cm⁻¹, 2.0 km/s, 39 ps, 1.9%. The modes nearest Γ also stand for the longer waves that the mesh misses, so their shares, and those of the lowest frequencies, depend on the mesh.", "It would be 15% higher without four-phonon scattering, 1% higher with one isotope of each element, and the same by relaxation times, which treat every collision as resisting the flow. Tunnelling between modes gives 18% of it, or 0.16 W/(m K), which is left out of the shares of the heat above. Our own correction for the longest sound waves, which phono3py's mesh samples poorly, gives 10% of the conductivity. In grains of 100 nm, whose walls scatter every phonon, it is 0.77 W/(m K), or 86% as much. That includes 0.17 W/(m K) of tunnelling, which was calculated again with the walls' scattering added to the modes' widths. Of the heat in those grains, tunnelling aside, half is carried below 39 cm⁻¹ and nine tenths below 82, and the lowest three branches carry 46%. With tunnelling, the conductivity within such a grain is 0.72 W/(m K) along a, 0.94 along b and 0.65 along c. Tunnelling isn't calculated again for the mean values without four-phonon scattering and with one isotope of each element, but is held at 0.16 W/(m K).", "By the fitted force constants, the lowest optical mode at Γ is 33 cm⁻¹, moving the atoms mostly along b, with 47% of its kinetic energy on Ba (42% on Ba2), 24% on Te and 21% on Se (20% on Se2); and the lowest mode of the waves that double the cell, at q = (0, 0, 1/2), is 18 cm⁻¹, moving the atoms mostly along b, with 45% of its kinetic energy on Ba (24% on Ba2 and 22% on Ba1), 25% on Se (13% on Se2 and 12% on Se1) and 21% on Te. Under 40 cm⁻¹ the fit can be off by tens of cm⁻¹, and can hide a weak instability. A mode can be low because its atoms are heavy, so these shares needn't show which atom is held most loosely.", "A separate calculation of its harmonic spectrum, by frozen waves, found no imaginary mode at its own wavevectors."]}, "run_times": {"this_property": ["Drawing of randomly displaced supercells: 4 s on 4 vCPUs (AMD EPYC).", "r²SCAN+rVV10 single point, 32 runs (spin-polarised): from 89 s (144 atoms, 2 k-points) to 6.3 min (240 atoms, 2 k-points) on 16 vCPUs (AMD EPYC), summing to 1.7 h.", "r²SCAN+rVV10 single point, out of memory, 2 runs (240 atoms, 2×2×2 k-mesh, spin-polarised): 12 to 14 s each on 16 vCPUs (AMD EPYC).", "PBEsol+U single point, 2 runs (48 atoms, spin-polarised): 16 s (8 k-points) and 66 s (36 k-points) on 16 vCPUs (AMD EPYC).", "PBEsol+U relaxation (48 atoms, 8 k-points, spin-polarised, 5 steps): 33 s on 16 vCPUs (AMD EPYC).", "PBEsol+U single point with band energies, 2 runs (48 atoms, 36 k-points, spin-polarised): 64 s (bands at 5 k-points) and 2.1 min (bands at 34 k-points) on 16 vCPUs (AMD EPYC).", "PBEsol+U DFPT permittivity and Born charges with their ground state (48 atoms, 18 k-points, further k-points of its own for the field's response, spin-polarised): 7.8 min on 16 vCPUs (AMD EPYC).", "phono3py and FourPhonon, phonon Boltzmann transport with three-phonon scattering and randomly sampled four-phonon processes, after a fit of force constants to given forces (24 atoms, 273 three-phonon q-points): 8.2 min on 16 vCPUs (Intel Xeon).", "Together these used 33 vCPU-hours."]}}